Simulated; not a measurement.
{"material": "amorphous SiO₂/largely crystalline HfO₂ with an oxide layer of 50% La and 50% U", "family": "dipole layers between amorphous silica and largely crystalline hafnia", "design": {"dopant": "U", "codopant": "La", "share": 50}, "added_cations_1e14_per_cm2": {"La": 3.63, "U": 3.63}, "method": "Learned potentials made this structure. NEP89 quenched the two films, and PET-MAD relaxed them, and then, with every mass set to 25 u, melted the middle of the stack at 5000 K, held it at 3200 K for 4.5 ps, cooled it to 1400 K in 9 ps and then to 100 K, and relaxed it. r²SCAN at 500 eV (PAW, Γ point, dipole correction) then relaxed it for up to 12 steps, towards 0.12 eV/Å. Atoms tagged 0 stayed where the potentials put them, and those tagged 2 moved as one body. The undoped stacks' and crystalline oxides' values were calculated beforehand in the DFT code, with the same PAW files. A threshold shift is the vacuum step of a blank, which is the same stack with a layer of HfO₂, less this stack's.", "check_against_measurements": "This method missed its check: for six elements, differences between mean shifts were 0.32 V off, where 0.25 was allowed and predicting no change gives 0.44. That supports a large change's direction, and not its size. The other quantities are unchecked. No measured shift was compared for U.", "limits": "There is no silicon channel, gate metal or fixed charge, and the layer was put at the interface by hand. The potentials have no explicit long-range electrostatics. PET-MAD's energies favour large dipoles more than r²SCAN's do, so it probably exaggerates differences between layers. The slab's free faces can set its gap. The melt's height is fixed by an assumed volume for each oxide, which the added thickness mostly repeats.", "note": "This is one small glass. Its step scatters from glass to glass by 0.6 to 1.2 V, depending on the layer, so only the mean of many is a prediction. A state's shares are as the DFT code divides it among the atoms, and another division would give other shares.", "zero_of_the_shifts": "The blank only adds HfO₂ to HfO₂, which should shift nothing, yet its vacuum step lies 0.26 ± 0.05 V from that of the stack with no layer, for an unknown cause. So the zero of these shifts is unsure by about that much, and those from the blank were mostly more negative than the measured ones.", "threshold_shift_of_all_cells_V": {"mean": -0.339, "standard_error": 0.064, "cells": 125, "mean_from_the_stack_with_no_layer": -0.081}, "r2SCAN": {"vacuum_step_hafnia_less_silica_eV": -2.033, "slab_gap_eV": 1.815, "highest_filled_state_shares": {"O": 0.94, "Si": 0.03, "Hf": 0.0, "U": 0.0, "La": 0.03}, "lowest_empty_state_shares": {"O": 0.09, "Si": 0.0, "Hf": 0.0, "U": 0.9, "La": 0.0}, "threshold_shift_V": 1.006, "largest_force_left_eV_per_angstrom": 0.067, "dopants": {"La": {"effective_coordination_number": 5.35, "oxygen_bond_angstrom": 2.44, "share_of_its_oxygens_on_Si": 0.6, "share_of_its_oxygens_on_Hf": 0.2}, "U": {"effective_coordination_number": 4.35, "oxygen_bond_angstrom": 2.01, "share_of_its_oxygens_on_Si": 0.05, "share_of_its_oxygens_on_Hf": 0.73}}, "Si_O_Si_bridges": 42, "oxygens_on_one_Si": 12, "O_O_bonds": 0}, "structure_from_the_learned_potentials": {"cell_angstrom": [10.5, 10.5, 30.0], "elements": "O Si O Si O O O O O O Si O Si O O O O Si O Si O O O Si O O Si O O O O Si Si Si O O Si O Si O O O O O O O Si Si Si O Si O Si Si O Si O O O O Si O Si Si O O O O O O Si O O Hf O O O O O O O Hf O O Hf O O Hf Hf Hf Hf O O O O O Hf O O O O O Hf O Hf Hf Hf O Hf O Hf Hf O O O Hf O Hf Hf O O O O Hf O O O O O O Hf O O Hf O O Hf O O Hf Hf O O O U La O La U O O O O O U O O O O O O O O La O O La U O O", "tags": "10001100010110110101101110011001111100011100111000100111100001000000010011211212221112221112221121211221212112211211211221221222211222112112221111111111111111111111111111", "positions_angstrom": [[0.415, 5.014, 12.894], [8.499, 0.38, 6.513], [6.005, 5.307, 8.106], [9.253, 5.872, 7.048], [9.56, 10.13, 15.155], [7.616, 7.076, 10.534], [2.183, 1.842, 8.294], [8.112, 10.235, 7.956], [0.698, 2.908, 6.374], [6.235, 8.906, 9.358], [9.8, 2.844, 7.221], [9.917, 5.858, 10.557], [1.009, 2.075, 9.427], [5.594, 0.103, 7.487], [1.614, 3.428, 10.137], [9.442, 10.216, 12.182], [1.512, 9.627, 7.963], [6.234, 7.923, 10.655], [10.091, 1.973, 8.557], [9.082, 7.075, 9.878], [4.236, 4.065, 9.548], [7.318, 10.379, 5.501], [6.494, 0.912, 9.868], [3.171, 3.593, 10.678], [6.069, 8.746, 12.05], [7.854, 5.862, 6.216], [1.434, 7.113, 6.199], [8.547, 1.409, 18.885], [2.708, 8.518, 9.978], [1.994, 0.681, 5.934], [9.397, 4.352, 7.587], [2.683, 8.751, 11.616], [10.063, 8.735, 11.847], [9.974, 1.258, 11.83], [3.201, 5.361, 18.812], [5.074, 6.734, 10.634], [5.011, 2.874, 6.298], [5.503, 6.865, 5.998], [4.252, 7.87, 6.006], [9.836, 8.465, 10.269], [3.25, 7.396, 12.349], [0.606, 1.078, 10.653], [9.069, 6.907, 8.312], [4.816, 9.271, 5.29], [1.146, 8.913, 12.216], [3.223, 4.893, 11.672], [7.649, 3.458, 11.58], [2.5, 8.381, 8.354], [2.096, 2.129, 6.69], [8.59, 2.023, 6.491], [4.207, 6.145, 11.89], [5.71, 4.23, 5.717], [5.738, 3.947, 8.982], [9.695, 5.744, 12.167], [6.886, 3.783, 10.145], [8.112, 10.083, 15.852], [8.329, 4.8, 12.304], [1.685, 7.072, 7.818], [0.053, 6.23, 6.08], [9.991, 10.393, 6.207], [1.025, 9.971, 6.433], [3.662, 2.247, 11.362], [6.66, 10.376, 8.669], [6.28, 5.552, 6.504], [3.852, 8.416, 7.473], [5.303, 1.534, 5.416], [3.381, 3.003, 6.264], [5.571, 2.79, 7.843], [1.128, 8.597, 5.604], [0.18, 1.836, 13.164], [5.718, 0.02, 5.864], [2.946, 6.941, 5.513], [6.669, 3.101, 19.524], [6.322, 6.714, 20.571], [6.391, 9.338, 22.89], [4.674, 5.406, 20.993], [2.94, 10.441, 19.247], [6.389, 4.091, 22.891], [4.704, 0.16, 21.019], [8.142, 3.765, 24.702], [8.141, 9.016, 24.703], [4.639, 5.206, 23.185], [6.99, 8.308, 19.491], [1.23, 2.264, 20.615], [8.534, 9.818, 19.373], [9.89, 9.339, 22.887], [1.148, 1.323, 24.65], [8.14, 10.454, 23.177], [10.015, 4.583, 17.075], [3.052, 1.609, 20.442], [0.66, 3.564, 14.247], [9.893, 1.365, 22.696], [4.642, 1.323, 24.649], [2.887, 4.092, 22.892], [9.582, 4.058, 15.16], [1.59, 4.559, 15.895], [4.641, 10.453, 23.178], [1.249, 5.594, 21.042], [1.138, 3.763, 24.71], [3.074, 7.918, 18.57], [6.079, 0.42, 18.85], [6.39, 6.615, 22.7], [2.89, 7.869, 24.281], [1.657, 1.967, 15.228], [2.89, 2.616, 24.277], [4.858, 4.07, 19.193], [9.89, 2.619, 24.278], [2.744, 7.832, 15.455], [10.222, 2.494, 19.394], [1.136, 9.016, 24.704], [1.14, 5.204, 23.184], [9.921, 6.206, 20.457], [10.478, 0.032, 19.593], [2.893, 1.369, 22.69], [1.596, 8.245, 20.621], [2.992, 6.609, 20.444], [4.636, 3.763, 24.705], [7.116, 2.22, 17.623], [4.695, 9.387, 19.196], [9.893, 4.088, 22.891], [8.133, 1.326, 24.647], [4.626, 2.764, 20.824], [1.146, 6.576, 24.654], [1.139, 10.455, 23.176], [8.67, 6.416, 17.257], [2.895, 6.619, 22.697], [2.889, 9.344, 22.895], [9.89, 6.615, 22.7], [8.142, 6.575, 24.655], [1.065, 9.61, 17.137], [6.319, 1.453, 20.617], [6.388, 1.366, 22.691], [4.641, 9.013, 24.703], [6.391, 7.867, 24.282], [3.315, 2.662, 18.658], [6.09, 5.828, 18.786], [9.89, 7.871, 24.279], [9.669, 8.001, 19.576], [7.073, 8.996, 15.236], [6.388, 2.618, 24.275], [8.142, 5.205, 23.182], [4.64, 6.572, 24.659], [9.854, 4.534, 19.307], [7.858, 0.101, 21.082], [7.041, 7.372, 17.245], [5.357, 0.88, 11.778], [8.797, 2.294, 11.368], [6.164, 4.297, 14.643], [1.219, 9.023, 18.889], [4.166, 3.056, 14.754], [0.432, 2.842, 17.66], [0.843, 6.519, 17.622], [8.208, 3.729, 17.2], [7.422, 1.043, 16.032], [2.638, 6.354, 16.811], [3.5, 9.939, 12.306], [5.174, 5.918, 13.179], [8.079, 5.727, 21.063], [5.363, 3.285, 17.208], [4.624, 7.951, 20.616], [6.57, 2.926, 12.662], [9.554, 7.364, 12.639], [4.2, 5.574, 16.143], [5.172, 8.085, 14.197], [6.535, 6.458, 15.507], [3.712, 0.756, 16.463], [1.179, 10.289, 14.721], [3.3, 2.586, 16.439], [5.386, 8.379, 17.385], [8.301, 9.417, 17.384]]}, "structure_after_r2SCAN": {"cell_angstrom": [10.5, 10.5, 30.0], "elements": "O Si O Si O O O O O O Si O Si O O O O Si O Si O O O Si O O Si O O O O Si Si Si O O Si O Si O O O O O O O Si Si Si O Si O Si Si O Si O O O O Si O Si Si O O O O O O Si O O Hf O O O O O O O Hf O O Hf O O Hf Hf Hf Hf O O O O O Hf O O O O O Hf O Hf Hf Hf O Hf O Hf Hf O O O Hf O Hf Hf O O O O Hf O O O O O O Hf O O Hf O O Hf O O Hf Hf O O O U La O La U O O O O O U O O O O O O O O La O O La U O O", "tags": "10001100010110110101101110011001111100011100111000100111100001000000010011211212221112221112221121211221212112211211211221221222211222112112221111111111111111111111111111", "positions_angstrom": [[0.492, 5.012, 12.713], [8.499, 0.38, 6.513], [6.005, 5.307, 8.106], [9.253, 5.872, 7.048], [9.786, 9.964, 14.796], [7.558, 7.053, 10.528], [2.183, 1.842, 8.294], [8.112, 10.235, 7.956], [0.698, 2.908, 6.374], [6.236, 8.88, 9.274], [9.8, 2.844, 7.221], [9.832, 5.789, 10.496], [1.008, 2.045, 9.406], [5.594, 0.103, 7.487], [1.584, 3.403, 10.136], [9.398, 10.187, 12.07], [1.512, 9.627, 7.963], [6.169, 7.897, 10.551], [10.091, 1.973, 8.557], [9.024, 7.044, 9.867], [4.251, 4.018, 9.583], [7.318, 10.379, 5.501], [6.478, 0.882, 9.896], [3.14, 3.552, 10.666], [5.94, 8.75, 11.92], [7.854, 5.862, 6.216], [1.434, 7.113, 6.199], [8.727, 1.4, 18.484], [2.722, 8.55, 9.988], [1.994, 0.681, 5.934], [9.397, 4.352, 7.587], [2.649, 8.696, 11.622], [10.011, 8.685, 11.833], [10.008, 1.187, 11.726], [3.392, 5.356, 18.442], [5.003, 6.714, 10.49], [5.011, 2.874, 6.298], [5.503, 6.865, 5.998], [4.252, 7.87, 6.006], [9.813, 8.405, 10.26], [3.249, 7.33, 12.289], [0.662, 0.976, 10.582], [9.069, 6.907, 8.312], [4.816, 9.271, 5.29], [1.103, 8.825, 12.194], [3.201, 4.852, 11.656], [7.72, 3.373, 11.462], [2.5, 8.381, 8.354], [2.096, 2.129, 6.69], [8.59, 2.023, 6.491], [4.21, 6.1, 11.778], [5.71, 4.23, 5.717], [5.738, 3.947, 8.982], [9.685, 5.694, 12.103], [6.934, 3.784, 10.087], [8.348, 10.028, 15.487], [8.342, 4.704, 12.294], [1.685, 7.072, 7.818], [0.053, 6.23, 6.08], [9.991, 10.393, 6.207], [1.025, 9.971, 6.433], [3.581, 2.199, 11.376], [6.66, 10.376, 8.669], [6.28, 5.552, 6.504], [3.852, 8.416, 7.473], [5.303, 1.534, 5.416], [3.381, 3.003, 6.264], [5.571, 2.79, 7.843], [1.128, 8.597, 5.604], [0.236, 1.788, 13.036], [5.718, 0.02, 5.864], [2.946, 6.941, 5.513], [6.844, 3.094, 19.128], [6.48, 6.754, 20.208], [6.553, 9.385, 22.505], [4.849, 5.44, 20.609], [3.097, 10.435, 18.891], [6.551, 4.138, 22.506], [4.875, 0.194, 20.631], [8.304, 3.812, 24.317], [8.303, 9.063, 24.318], [4.801, 5.252, 22.8], [7.13, 8.361, 19.125], [1.436, 2.317, 20.25], [8.696, 9.845, 19.027], [10.052, 9.386, 22.502], [1.31, 1.37, 24.265], [8.302, 10.501, 22.792], [10.1, 4.579, 16.794], [3.232, 1.633, 20.061], [0.808, 3.526, 13.976], [10.055, 1.411, 22.311], [4.804, 1.37, 24.264], [3.049, 4.139, 22.507], [9.749, 4.046, 14.896], [1.808, 4.531, 15.593], [4.803, 10.5, 22.793], [1.414, 5.623, 20.646], [1.3, 3.81, 24.325], [3.191, 7.902, 18.219], [6.257, 0.44, 18.463], [6.552, 6.662, 22.315], [3.052, 7.916, 23.896], [1.904, 1.956, 14.946], [3.051, 2.663, 23.892], [5.058, 4.087, 18.827], [10.052, 2.665, 23.893], [2.875, 7.919, 15.222], [10.386, 2.469, 19.079], [1.298, 9.063, 24.319], [1.302, 5.25, 22.799], [10.077, 6.227, 20.081], [10.65, 0.077, 19.312], [3.054, 1.416, 22.305], [1.749, 8.265, 20.304], [3.155, 6.623, 20.076], [4.798, 3.81, 24.32], [7.295, 2.165, 17.233], [4.872, 9.401, 18.795], [10.055, 4.135, 22.506], [8.295, 1.373, 24.262], [4.792, 2.81, 20.454], [1.308, 6.622, 24.269], [1.301, 10.502, 22.792], [8.856, 6.425, 16.971], [3.057, 6.666, 22.312], [3.05, 9.39, 22.51], [10.052, 6.662, 22.315], [8.304, 6.622, 24.27], [1.167, 9.7, 16.872], [6.474, 1.476, 20.245], [6.55, 1.412, 22.306], [4.803, 9.059, 24.318], [6.553, 7.914, 23.897], [3.533, 2.644, 18.268], [6.28, 5.861, 18.422], [10.052, 7.918, 23.894], [9.819, 8.039, 19.242], [7.24, 8.953, 14.962], [6.55, 2.664, 23.89], [8.304, 5.252, 22.797], [4.802, 6.619, 24.274], [9.963, 4.503, 19.004], [8.022, 0.157, 20.71], [7.23, 7.409, 16.916], [5.296, 0.84, 11.779], [8.899, 2.273, 11.22], [6.43, 4.295, 14.376], [1.368, 9.049, 18.585], [4.403, 3.016, 14.394], [0.543, 2.849, 17.342], [0.978, 6.497, 17.362], [8.283, 3.751, 16.825], [7.688, 1.013, 15.642], [2.749, 6.337, 16.503], [3.377, 9.865, 12.474], [5.264, 5.884, 12.993], [8.236, 5.779, 20.684], [5.545, 3.283, 16.8], [4.775, 7.98, 20.22], [6.659, 2.782, 12.529], [9.513, 7.295, 12.608], [4.338, 5.686, 15.769], [5.168, 8.024, 14.079], [6.763, 6.45, 15.244], [3.918, 0.723, 16.064], [1.491, 10.207, 14.486], [3.527, 2.583, 16.063], [5.513, 8.376, 17.003], [8.51, 9.41, 17.05]]}, "run_times": ["melt and quench of 2 cells with the learned potential PET-MAD, 64 runs (170 atoms): 2,102 to 7,234 s each on 4 vCPUs (AMD EPYC, Intel Xeon).", "r²SCAN relaxation, 128 runs (170 atoms): 391 to 4,549 s each on 16 vCPUs (AMD EPYC, Intel Xeon).", "HSE06 single point, 4 runs (170 atoms): 601 to 2,364 s each on 16 vCPUs (AMD EPYC, Intel Xeon)."]}